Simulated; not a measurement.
{"property": "core-level binding energies and their shifts (XPS)", "surface": "bare MgO(100)", "species": "NF3 (nitrogen trifluoride), after a reaction on the surface. It is split into FN (bonded to the surface's Mg and O) and 2 × F (bonded to the surface's Mg). Within the adsorbate 2 F–N bonds opened. Within the slab 1 Mg–O bond opened.", "structure_from": "r²SCAN+rVV10 in our DFT code relaxed it, after a search with a learned potential. That search was for the whole adsorbate and met this product on the way, so other products may lie lower, and the barrier to it wasn't calculated. In that functional it lies at -1.66 eV from the clean slab and the free adsorbate.", "series": ["Core levels of the products of the adsorption of fluorinating gases on bare MgO(100), changing the gas", "Core levels of the products of the adsorption of the compounds MF3 on bare MgO(100), changing the central atom M", "Core levels of the products of the adsorption of NF3 on bare oxides, changing the oxide"], "slab": "The slab was cut from the bulk crystal, with 3 planes, of which the lowest is held. Its back is bare and relaxed. Here its cell has 48 Mg, 48 O, N and 3 F in all, on 1.41 nm², which makes 0.71 of the added species per nm².", "definition": "A binding energy is the energy that takes one electron out of that atom's core shell, with the other electrons relaxed and the nuclei held, as in the main line of an X-ray photoelectron spectrum (XPS). It counts from the clean face's vacuum level, with the substrate's own lines held where they are on the clean face, as spectra are aligned in practice. A measured spectrum counts from the sample's Fermi level, and so lies several eV lower, so it's the distances between the lines here, the substrate's included, that compare with one. A shift is this line less the other, so that a positive one is a higher binding energy. Its initial-state part is the change in the depth of the shell's Kohn–Sham level without a hole, and its final-state part is the rest, which is negative where the hole is better screened. Satellites, multiplets and vibrations are left out.", "method": "Plane-wave PAW DFT in VASP 6.6.1, in r²SCAN, HSE06 and PBEsol, all on that one structure, with a cutoff of 450 eV, real-space projectors, Gaussian smearing of 0.05 eV, the Γ point, and the Coulomb kernel cut off across the vacuum. The PAW files are Mg_GW, O, N_GW and F. Each energy is the difference of two self-consistent total energies, with and without the hole (ΔSCF). The hole is spherical and has no spin, and the rest of the core is frozen. The runs have no spin. The electron leaves the slab. Our own classical correction turns the thin slab, with a hole in every cell, into a thick solid with one hole. It treats the hole as a charge in a layered dielectric (after Komsa and Pasquarello, Phys. Rev. Lett. 110, 095505, 2013), whose permittivity is the slab's own answer to a field in r²SCAN. With a hole the bands' fillings are held, with few or no empty bands, so VASP's warnings of too few bands and of their order are expected. The energy is minimised until a step gains under 3 meV, or for at most 16 steps (twice, if those still gain over 30), in PBEsol from the ground state's orbitals, and then in each other functional from the last one's. That aims at the state which grows out of the ground state, though where the hole pulls an empty level down, electrons can drift into it. Charges are Bader's, from critic2, and count the hole's own. They're only a rough guide to a shift, since a hole makes its atom's basin swell, and the border between two atoms of one element moves easily. So a species' gain of Bader electrons overstates what the hole draws from the slab, most of all where its atom is bonded to the surface. A bond here is a distance within about 0.4 Å of the sum of two covalent radii.", "scale": "The calculation gives only differences, so each functional is made to match one measured line of each element, which no shift depends on: F 1s at 694.31 eV in HF gas (as given by Beach, 1985); N 1s at 405.52 eV in NH3 gas (as given by Jana and Herbert, 2023); Mg 2p3/2 at 49.5 eV from the Fermi level in magnesium (as given by the X-Ray Data Booklet), with HSE06 made to match r²SCAN on MgCp2 gas instead; O 1s at 539.9 eV in H2O gas (as given by Ozaki et al., 2016). ", "known_errors": "Our lab check was on OH, water and small molecules on oxides, half of them on TiO₂. r²SCAN missed 14 measured shifts between two lines of one element in one sample by 0.30 eV on average, or 11% of their mean size (HSE06 by 0.31 eV and PBEsol by 0.29 eV), and by 1.1 at most, and had the right sign in 14 of the 14 of 0.2 eV or more. It missed 4 distances between lines of unlike elements by 0.34 eV on average, or 0.16% (HSE06 by 0.26 eV and PBEsol by 0.53 eV), and by 0.5 at most. That met our own marks. It had no case like this one, with such a species on this sort of substrate, so these values' errors may be larger. The scale of Mg is set in a metallic crystal, and carries over to other materials less well. On such scales r²SCAN's binding energies of gases were off from measurements by -0.1 to +0.1 eV for Sn, -1.2 to -0.3 eV for Ti, -1.1 to -0.3 eV for Cr, +0.3 to +0.4 eV for Fe and +0.2 to +0.9 eV for Co (at most 0.3%), and no other element was tested. A distance between such a line and another element's has that error too, and shifts between like compounds should be surer. On the molecules by which we chose the PAW files, r²SCAN's shifts differed on average from those of all-electron PySCF, whose whole core relaxes, by 0.03 eV for F (3%; 8 molecules; 0.01 eV in the final-state part alone), 0.04 eV for N (1%; 8 molecules; 0.02 eV in the final-state part alone), 0.29 eV for Mg (12%; 4 molecules; 0.07 eV in the final-state part alone) and 0.03 eV for O (2%; 8 molecules; 0.05 eV in the final-state part alone). In tests on a few insulators and semiconductors, a line moved by 0.03 eV on average and 0.16 at most with the holes twice as far apart, at the same coverage (21 holes, in PBEsol); by 0.03 eV on average and 0.10 at most with a thicker slab (9 holes, in PBEsol); by 0.01 eV on average and 0.08 at most with a finer k-mesh (15 holes, in PBEsol); by 0.03 eV on average and 0.13 at most with a cutoff of 600 eV and exact projectors (9 holes, in r²SCAN). Between our thin slabs of one compound, the distance of the substrate's own lines from each other varies by up to about 0.4 eV (0.7 in SrTiO₃). No shift of a surface species from a free molecule was checked against measurements, and such a one also has the error of the face's vacuum level. The lines are for this coverage, and include the field of the species in the other cells. In three PBEsol tests outside metals, a quarter of the coverage moved a line by 0.14 to 0.37 eV, or 14 to 27% of the species' change to the vacuum level. A line also depends on its structure: bonds 0.02 Å shorter moved one molecule's Hf 4f by 0.22 eV.", "substrate": {"about": "Its own lines are of a hole on one atom near the clean slab's middle, which is only 2 Å under its outermost atoms, moved by their initial-state shifts to the mean of that element's atoms there.", "binding_energy_eV": {"Mg 2p3/2": {"r²SCAN": 53.14, "HSE06": 53.14, "PBEsol": 53.01}, "O 1s": {"r²SCAN": 533.87, "HSE06": 533.69, "PBEsol": 534.04}}, "electronic_permittivity_in_the_slab's_middle_in_r²SCAN": 3.1, "change_of_the_vacuum_level_from_the_clean_face's_in_r²SCAN_eV": 1.23}, "lines": [{"line": "F 1s", "atom": "F1", "which_is": "F in FN, bonded to N, and to Mg of the surface", "atoms_like_it_with_itself": 1, "bond_lengths_ang": {"N": [1.57], "surface Mg": [2.06]}, "height_over_the_clean_face's_outermost_heavy_atom_ang": 2.0, "doubt": "Its energy was slow to settle, probably as electrons drifted into a level that the hole pulls down. So every functional's value may include some or all of that transfer, and a measured line may be split, or lie higher. ", "binding_energy_eV": {"r²SCAN": 689.48, "HSE06": 689.54, "PBEsol": 689.47}, "shifts": [{"from": "free NF3's F bonded to N", "eV": {"r²SCAN": -5.31, "HSE06": -5.31, "PBEsol": -5.3}, "initial-state_part_in_r²SCAN_eV": -2.64, "final-state_part_in_r²SCAN_eV": -2.67}], "in_r²SCAN": {"bader_charge_without_and_with_the_hole_e": [-0.44, 0.07], "species'_gain_of_bader_electrons_with_the_hole": 0.37, "correction_for_the_hole's_images_already_included_eV": 2.06}}, {"line": "N 1s", "atom": "N2", "which_is": "N in FN, bonded to F, and to O of the surface", "atoms_like_it_with_itself": 1, "bond_lengths_ang": {"F": [1.57], "surface O": [1.22]}, "height_over_the_clean_face's_outermost_heavy_atom_ang": 1.8, "binding_energy_eV": {"r²SCAN": null, "HSE06": null, "PBEsol": null}}, {"line": "F 1s", "atom": "F3", "which_is": "F, bonded to Mg of the surface", "atoms_like_it_with_itself": 2, "bond_lengths_ang": {"surface Mg": [1.9]}, "height_over_the_clean_face's_outermost_heavy_atom_ang": 2.1, "doubt": "Its energy was slow to settle, probably as electrons drifted into a level that the hole pulls down. So every functional's value may include some or all of that transfer, and a measured line may be split, or lie higher. ", "binding_energy_eV": {"r²SCAN": 686.86, "HSE06": 686.74, "PBEsol": 686.96}, "shifts": [{"from": "free NF3's F bonded to N", "eV": {"r²SCAN": -7.93, "HSE06": -8.11, "PBEsol": -7.81}, "initial-state_part_in_r²SCAN_eV": -5.71, "final-state_part_in_r²SCAN_eV": -2.22}], "in_r²SCAN": {"bader_charge_without_and_with_the_hole_e": [-0.69, 0.0], "species'_gain_of_bader_electrons_with_the_hole": 0.24, "correction_for_the_hole's_images_already_included_eV": 2.12}}, {"line": "Mg 2p3/2", "atom": "Mg4", "which_is": "surface Mg bonded to 5 O, and to F of the species", "atoms_like_it_with_itself": 2, "bond_lengths_ang": {"O": [1.96, 2.13, 2.15, 2.31, 2.37], "species F": [1.89]}, "height_over_the_clean_face's_outermost_heavy_atom_ang": 0.2, "binding_energy_eV": {"r²SCAN": 53.7, "HSE06": 53.77, "PBEsol": 53.57}, "shifts": [{"from": "the substrate's own line", "eV": {"r²SCAN": 0.56, "HSE06": 0.62, "PBEsol": 0.56}, "initial-state_part_in_r²SCAN_eV": 0.27, "final-state_part_in_r²SCAN_eV": 0.29}], "in_r²SCAN": {"bader_charge_without_and_with_the_hole_e": [1.68, 2.29], "correction_for_the_hole's_images_already_included_eV": 1.91}}, {"line": "Mg 2p3/2", "atom": "Mg5", "which_is": "surface Mg bonded to 5 O, and to F of the species", "atoms_like_it_with_itself": 1, "bond_lengths_ang": {"O": [1.96, 2.1, 2.1, 2.15, 2.46], "species F": [2.06]}, "height_over_the_clean_face's_outermost_heavy_atom_ang": 0.1, "binding_energy_eV": {"r²SCAN": 54.13, "HSE06": 54.22, "PBEsol": 53.98}, "shifts": [{"from": "the substrate's own line", "eV": {"r²SCAN": 0.99, "HSE06": 1.08, "PBEsol": 0.97}, "initial-state_part_in_r²SCAN_eV": 0.7, "final-state_part_in_r²SCAN_eV": 0.29}], "in_r²SCAN": {"bader_charge_without_and_with_the_hole_e": [1.68, 2.28], "correction_for_the_hole's_images_already_included_eV": 1.89}}, {"line": "O 1s", "atom": "O6", "which_is": "surface O bonded to 4 Mg, and to N of the species", "atoms_like_it_with_itself": 1, "bond_lengths_ang": {"Mg": [2.3, 2.37, 2.37, 2.46], "species N": [1.22]}, "height_over_the_clean_face's_outermost_heavy_atom_ang": 0.6, "doubt": "Its energy was slow to settle, probably as electrons drifted into a level that the hole pulls down. So every functional's value may include some or all of that transfer, and a measured line may be split, or lie higher. ", "binding_energy_eV": {"r²SCAN": 539.01, "HSE06": 539.18, "PBEsol": 538.95}, "shifts": [{"from": "the substrate's own line", "eV": {"r²SCAN": 5.14, "HSE06": 5.48, "PBEsol": 4.91}, "initial-state_part_in_r²SCAN_eV": 5.13, "final-state_part_in_r²SCAN_eV": 0.01}], "in_r²SCAN": {"bader_charge_without_and_with_the_hole_e": [-0.84, -0.59], "correction_for_the_hole's_images_already_included_eV": 1.98}}, {"line": "Mg 2p3/2", "atom": "Mg7", "which_is": "surface Mg bonded to 5 O", "atoms_like_it_with_itself": 1, "bond_lengths_ang": {"O": [2.0, 2.06, 2.06, 2.06, 2.07]}, "height_over_the_clean_face's_outermost_heavy_atom_ang": -2.2, "binding_energy_eV": {"r²SCAN": 53.64, "HSE06": 53.67, "PBEsol": 53.49}, "shifts": [{"from": "the substrate's own line", "eV": {"r²SCAN": 0.5, "HSE06": 0.53, "PBEsol": 0.48}, "initial-state_part_in_r²SCAN_eV": 0.5, "final-state_part_in_r²SCAN_eV": 0.0}], "in_r²SCAN": {"bader_charge_without_and_with_the_hole_e": [1.66, 2.25], "correction_for_the_hole's_images_already_included_eV": 1.74}}], "agreement_of_the_functionals": {"shifts_whose_sign_they_agree_on": 6, "shifts_whose_sign_they_disagree_on": 0, "their_mean_span": "0.18 eV, or 5% of the shifts' mean size"}, "clean_face's_top_atoms'_binding_energies_in_r²SCAN_eV": ["O bonded to 5 Mg, 0.0 Å deep: 533.71", "Mg bonded to 5 O, 0.0 Å deep: 53.87"], "structure": {"about": "In Å, with z along the outward normal. The atoms with lines are numbered, and the rest of the species and the slab's nearest atoms follow.", "cell_ang": [[11.866, 0.0, 0.0], [0.0, 11.866, 0.0], [0.0, 0.0, 17.0]], "atoms": ["F1 0.00 0.00 0.00", "N2 1.10 1.10 -0.17", "F3 -0.23 2.59 0.07", "Mg4 2.81 -0.48 -1.80", "Mg5 -0.46 -0.46 -1.95", "O6 1.23 1.23 -1.38", "Mg7 1.16 1.16 -4.26", "F 2.59 -0.23 0.06", "Mg -0.48 2.81 -1.80", "O 4.19 -1.86 -2.06", "O -1.85 -1.85 -2.04", "O 1.17 1.17 -6.26", "O -0.29 -0.29 -4.09", "O -0.29 2.62 -4.09", "O 2.62 -0.29 -4.09", "O 2.62 2.62 -4.10", "O 1.16 -1.80 -2.06", "O -1.80 1.16 -2.06", "O 4.12 1.20 -2.04", "Mg 2.78 2.78 -2.04", "Mg 2.65 -3.31 -2.06", "Mg -0.32 -3.31 -2.07", "Mg 5.64 -0.32 -2.06", "Mg -3.31 -0.32 -2.07", "Mg -0.32 -0.32 -6.22", "Mg -0.32 2.65 -6.22", "Mg 2.65 -0.32 -6.22", "Mg 2.65 2.65 -6.22", "Mg -1.81 -1.81 -4.15", "Mg 1.18 -1.79 -4.11", "Mg -1.79 1.17 -4.11", "Mg 1.15 4.12 -4.11"]}, "run_times": ["the ground state of a slab in VASP, in PBEsol and then r²SCAN and then HSE06, with its answer to a field (100 atoms): 536 s on 16 vCPUs (Intel Xeon).", "a core hole of a slab in VASP, in PBEsol and then r²SCAN and then HSE06, 7 runs (100 atoms): 343 to 605 s each on 16 vCPUs (AMD EPYC, Intel Xeon)."]}